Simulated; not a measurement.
{"formula": "La6Ru2Ga", "space_group": "C2/m", "property": "orbital make-up of the electronic states", "method": {"name": "r²SCAN, with Löwdin's projections of the states", "program": "our DFT code", "known_error": "In our tests on 61 crystals, our DFT code and VASP agreed within 0.05 eV on a centre and 1 point on a share nine times in ten, but another choice of orbitals often changes a share by 10 to 60% of itself, and typically moves a centre by 0.1 eV, or by 0.3 for an early metal's d and 0.7 for a metal's p."}, "notes": ["Our DFT code projects the states on free atoms' orbitals, made orthogonal by Löwdin's method, and our own script averages over energy, so counts and shares are approximate.", "A shell's centre is the mean energy of the middle 80% of its filled states, over all its element's atoms, and its marks are the means around their 10% and 90% points. Its count includes its share of the bonds, so a formally empty shell has one too.", "Energies are from the Fermi level, and states are counted down to −12 eV, or −17 for La 5d, Ga 4s and Ga 4p. A shell may have gaps between its marks, so its centre is a mean and needn't be a level. Weight in a distant band can pull a mark far out, and the centre too.", "Densities of states are of both spins, and are converged to about 5%, except beside narrow peaks and in dips. Those at the Fermi level are averaged over about 0.1 eV, so beside a steep edge they take in its tail.", "The rest of the states lies in shells that aren't named, such as most elements' outer s, or in no orbital, as between the atoms. Most metals' empty p shells aren't projected on, so their neighbours' counts and shares take in part of that weight.", "The d shell of La is wide enough to take in part of the neighbours' states, so its weight in the filled states and at the Fermi level can be too high.", "The f shell of La is empty in the free atom, so its count is mixed in from other states, and its weight in the filled states and at the Fermi level depends much on the projection."], "values": {"filled_shells": {"La 5d": {"electrons_per_atom": 2.3, "centre_eV": -1.63, "lower_mark_eV": -3.4, "upper_mark_eV": -0.3}, "La 4f": {"electrons_per_atom": 0.2, "centre_eV": -1.44, "lower_mark_eV": -2.7, "upper_mark_eV": -0.2}, "Ru 4d": {"electrons_per_atom": 7.3, "centre_eV": -2.13, "lower_mark_eV": -2.9, "upper_mark_eV": -1.1}, "Ga 4s": {"electrons_per_atom": 1.3, "centre_eV": -5.77, "lower_mark_eV": -6.0, "upper_mark_eV": -5.0}, "Ga 4p": {"electrons_per_atom": 2.2, "centre_eV": -1.21, "lower_mark_eV": -2.3, "upper_mark_eV": -0.3}}, "states_at_the_fermi_level_per_eV_per_atom": 0.95, "mean_states_per_eV_per_atom_in_ranges_from_the_fermi_level": {"−1.5 to 0 eV": 0.89, "−0.3 to 0 eV": 0.84, "0 to 0.3 eV": 1.01, "0 to 1.5 eV": 0.97}, "shares_at_the_fermi_level_percent": {"La 5d": 60, "Ru 4d": 12, "La 4f": 8, "Ga 4p": 7, "the rest": 13}, "states_at_the_fermi_level_per_eV_per_atom_of_its_element": {"La 5d": 0.85, "La 4f": 0.11, "Ru 4d": 0.5, "Ga 4s": 0.037, "Ga 4p": 0.58}}, "structure": {"cell": {"a": 10.462, "b": 5.287, "c": 9.271, "beta": 98.23}, "sites": [["La", "4i", 0.0633, 0, 0.3428], ["La", "4i", 0.3104, 0, 0.887], ["La", "4i", 0.3785, 0, 0.3376], ["Ru", "4i", 0.2772, 0, 0.6204], ["Ga", "2a", 0, 0, 0]], "relaxed_in": "r²SCAN", "starting_structure": "a calculated one from the Alexandria database"}, "ground_state": {"method": "r²SCAN", "program": "our DFT code", "energy_above_hull_meV_per_atom": 70, "magnetic_order": "none"}, "repeats": [{"of": "the analysis of the shells", "report": ["Our own script projected VASP's r²SCAN states of our DFT code's structure on free atoms' orbitals, made orthogonal by Löwdin's method, so counts and shares are approximate.", "Filled states per atom, of the shells that this analysis covers, with their centre, and in brackets their mean energies around the 10% and the 90% mark: La 5d, 2.3 electrons at −1.63 eV (−3.37 to −0.29); La 4f, 0.2 electrons at −1.46 eV (−2.75 to −0.21); Ru 4d, 7.2 electrons at −2.13 eV (−2.93 to −1.14); Ga 4s, 1.3 electrons at −5.77 eV (−5.97 to −4.95); Ga 4p, 2.1 electrons at −1.21 eV (−2.33 to −0.35).", "Energies are from the Fermi level, and states are counted down to −12 eV, or −17 for La 5d, Ga 4s and Ga 4p. A shell may have gaps between its marks, and a little weight in a distant band can pull either one far out. The d shell of La is wide enough to take in part of its neighbours' states, so its count can be too high. The f shell of La is empty in the free atom, so what is counted in it is mixed in from other states, and depends much on the projection."]}, {"of": "the analysis of the Fermi level", "report": ["Our own script projected VASP's r²SCAN states of our DFT code's structure on free atoms' orbitals, made orthogonal by Löwdin's method, so counts and shares are approximate.", "States at the Fermi level, per eV and per atom of each element: La 5d 0.836, La 4f 0.118, Ru 4d 0.488, Ga 4s 0.036 and Ga 4p 0.557. So the states there are 60% La 5d, 8% La 4f, 12% Ru 4d, 7% Ga 4p and 13% in other orbitals. The d shell of La is wide enough to take in part of its neighbours' states, so its share can be too high. The f shell of La is empty in the free atom, so its share depends much on the projection.", "All the states, of both spins, per eV and atom: 0.936 at the Fermi level. Below it they average 0.833 over 0.3 eV and 0.893 over 1.5 eV, and above it 1.006 and 0.971.", "Within 1.5 eV of the Fermi level, and averaged over about 0.1 eV, that density is highest (1.57) at the upper end of that range. It is lowest (0.64) at −0.90 eV."]}], "notes_on_the_results": {"notes": ["Within 1.5 eV of the Fermi level the density of states, per eV and atom and averaged over about 0.1 eV, is highest (1.58) at the upper end of that range. Within 1.5 eV of the Fermi level it is lowest (0.63) at −0.90 eV."]}, "run_times": {"this_property": ["Our DFT code, r²SCAN single point with density of states (9 atoms, 256 k-points, 1,372-point k-mesh for the density of states): 47 s on 16 vCPUs (AMD EPYC)."]}}